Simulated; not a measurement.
{"formula": "La3Ni2Si7", "space_group": "Cmmm", "property": "plasma frequency and Fermi velocity", "method": {"name": "r²SCAN", "program": "The DFT code and BoltzTraP2 26.3.1", "known_error": "In our tests on 28 metals, its plasma frequencies missed the measured ones by 13% in the median and were mostly too high, most of all in the magnets Fe and FeSn, at 1.7 and 2.6 times the measured."}, "notes": ["BoltzTraP2 interpolated the bands from 8085 irreducible k-points. The sums over the Fermi surface are at 300 K, without spin–orbit coupling. The plasma frequency is Drude's, unscreened. All electrons are taken to have one mean free path λ, which isn't calculated. Correlations that make electrons heavier are left out."], "values": {"plasma_frequency_eV": 3.45, "rms_fermi_velocity_1e5_m_per_s": 5.36, "resistivity_times_mean_free_path_1e-16_ohm_m2": 24.0, "lowest_plasma_frequency_eV": 2.17, "highest_plasma_frequency_eV": 4.35, "resistivity_times_mean_free_path_along_best_axis_1e-16_ohm_m2": 16.0, "resistivity_times_mean_free_path_along_worst_axis_1e-16_ohm_m2": 51.7}, "structure": {"cell": {"a": 4.143, "b": 25.372, "c": 4.251}, "sites": [["La", "2a", 0, 0, 0], ["La", "4j", 0, 0.3166, 0.5], ["Ni", "4i", 0, 0.1281, 0], ["Si", "2c", 0.5, 0, 0.5], ["Si", "4i", 0, 0.2225, 0], ["Si", "4i", 0, 0.4112, 0], ["Si", "4j", 0, 0.0885, 0.5]], "relaxed_in": "r²SCAN", "starting_structure": "a calculated one from the Open Quantum Materials Database"}, "ground_state": {"method": "r²SCAN", "program": "dft", "energy_above_hull_meV_per_atom": 136, "magnetic_order": "none"}, "notes_on_the_results": {"notes": ["The plasma frequency is 4.35 eV along a, 3.48 along c and 2.17 along b, with a root mean square of 3.45. On their own k-mesh, these sums have 0.30 states per eV and atom at the Fermi level.", "The resistivity times λ is 16.0 × 10⁻¹⁶ Ω m² along a, 23.2 along c and 51.7 along b, with a harmonic mean of 24.0."]}, "run_times": {"this_property": ["r²SCAN single point with band energies, 17 runs (12 atoms, 200 k-points): from 14 s (bands at 85 k-points) to 86 s (bands at 1,495 k-points) on 16 vCPUs (Intel Xeon), summing to 13 min.", "BoltzTraP2, band interpolation and Boltzmann transport, 5 runs (12 atoms, 7 bands): from 4 s (85 irreducible k-points) to 57 s (2,990 irreducible k-points) on 4 vCPUs, summing to 81 s.", "BoltzTraP2, band interpolation and Boltzmann transport (12 atoms, 7 bands, 8,085 irreducible k-points): 4.9 min on 32 vCPUs (AMD EPYC).", "Together these used 6.1 vCPU-hours."]}}